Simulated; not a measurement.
{"formula": "Y4Mg3Ir2", "space_group": "P2/m", "property": "electric field gradients and quadrupole couplings", "method": {"name": "r²SCAN", "program": "dft", "known_error": "These runs use's own PAW data, which differ from the ground state's."}, "notes": ["The gradients are for atoms at rest. Vzz is the tensor's principal value of largest size. A coupling is the size of eQVzz/h, for the isotope's tabulated quadrupole moment Q (Stone, IAEA, INDC(NDS)-0833, 2021). A site's number counts its element's sites in the structure's order.", "Spin–orbit coupling is left out, which can move the gradients at and beside Ir. In our tests it moved some heavy elements' by next to nothing, and Bi's in Bi₂Se₃ by over half."], "caution": "Some of these results are doubtful; see the notes after them.", "values": {"sites": {"Y1": {"Vzz_1e21_V_per_m2": 5.45, "asymmetry": 0.61}, "Y2": {"Vzz_1e21_V_per_m2": -3.72, "asymmetry": 0.72}, "Mg1": {"Vzz_1e21_V_per_m2": -1.88, "asymmetry": 0.26, "isotope": "25Mg", "quadrupole_coupling_size_MHz": 9.03, "highest_NQR_line_MHz": 2.67}, "Mg2": {"Vzz_1e21_V_per_m2": -1.11, "asymmetry": 0.55, "isotope": "25Mg", "quadrupole_coupling_size_MHz": 5.32, "highest_NQR_line_MHz": 1.52}, "Ir": {"Vzz_1e21_V_per_m2": 23.6, "asymmetry": 0.59, "Vzz_axis": "along b", "isotope": "191Ir", "quadrupole_coupling_size_MHz": 467, "highest_NQR_line_MHz": 246}}}, "structure": {"cell": {"a": 7.544, "b": 3.788, "c": 8.228, "beta": 106.68}, "sites": [["Y", "2m", 0.0778, 0, 0.7203], ["Y", "2m", 0.398, 0, 0.1694], ["Mg", "1b", 0, 0.5, 0], ["Mg", "2n", 0.3008, 0.5, 0.5159], ["Ir", "2n", 0.326, 0.5, 0.8774]], "relaxed_in": "r²SCAN", "starting_structure": "a calculated one, made by putting other elements into a structure from the Materials Project or the Crystallography Open Database and relaxing it with the learned potential PET-OMat"}, "ground_state": {"method": "r²SCAN", "program": "dft", "energy_above_hull_meV_per_atom": 42, "magnetic_order": "none"}, "notes_on_the_results": {"notes": ["By Löwdin's projections in the DFT code, Ir's d orbitals hold 8.27 electrons, and dxy + dx²−y² − (dxz + dyz)/2 − dz² is 0.00, with z along the axis of Vzz. These counts move charge from anions to cations, so they compare only between sites with like neighbours, and to about 0.03 electron. A positive imbalance makes Vzz more positive, but uneven p orbitals, which aren't counted, often outweigh it.", "The gradient at Ir is less sure than the known error says.", "At Y1, Y2, Mg1 and Mg2, a coarser mesh of k-points may change the gradient by up to a quarter, or by 0.04 × 10²¹ V/m² where it is small."]}, "run_times": {"this_property": ["r²SCAN single point with electric field gradients (9 atoms, 1,800 k-points): 55 s on 16 vCPUs (Intel Xeon).", "r²SCAN single point with electric field gradients on a coarser k-mesh as a check (9 atoms, 840 k-points): 83 s on 4 vCPUs (Intel Xeon).", "r²SCAN single point (9 atoms, 384 k-points): 12 s on 16 vCPUs (AMD EPYC).", "Together these used 23 vCPU-minutes."]}}